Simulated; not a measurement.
{"formula": "LiAgF4", "space_group": "C2/c", "property": "elastic stiffness", "method": {"name": "r²SCAN, from the stresses under strains of about 1% with the atoms relaxed, at 0 K", "program": "dft", "known_error": "In our tests of r²SCAN on semiconductors and insulators without moments, the bulk modulus was typically 6% from the measured one (167 crystals), and the shear modulus 4%, mostly too high (57)."}, "notes": ["The constants are the independent ones, in Voigt's notation, with x along a and y in the plane of a and b.", "The first three moduli are a polycrystal's, as Hill's means of Reuss's and Voigt's bounds, and they give the sound speeds and the Debye temperature. The hydrostatic bulk modulus is a single crystal's, in the limit of zero pressure. The minimum conductivity is Cahill's estimate of what vibrations alone would carry in the same solid fully disordered, at high temperature, and isn't the crystal's.", "An elastically stable crystal can still have unstable vibrations.", "The remaining notes are on the crystal's structure and ground state.", "In our tests on oxides and fluorides of Cu or Ag that is beyond divalent, the gap in r²SCAN was typically 45 to 65% narrower than HSE06's, which may itself be too wide."], "structure": {"cell": {"a": 10.861, "b": 5.887, "c": 4.871, "beta": 112.76}, "sites": [["Li", "4e", 0, 0.1692, 0.25], ["Ag", "4c", 0.25, 0.25, 0], ["F", "8f", 0.1087, 0.1034, 0.6751], ["F", "8f", 0.1304, 0.3655, 0.1731]], "relaxed_in": "r²SCAN", "starting_structure": "a calculated one from the Materials Project"}, "values": {"bulk_modulus_GPa": 41.1, "shear_modulus_GPa": 22.1, "young_modulus_GPa": 56.2, "poisson_ratio": 0.27, "elastically_stable": true, "elastic_constants_GPa": {"C11": 83.8, "C12": 22.3, "C13": 35.1, "C22": 46.0, "C23": 32.6, "C33": 84.3, "C44": 32.4, "C55": 31.4, "C66": 14.0, "C15": 4.9, "C25": 1.9, "C35": 8.1, "C46": -0.4}, "density_g_per_cm3": 4.41, "hydrostatic_bulk_modulus_GPa": 38.4, "bulk_modulus_bounds_GPa": [38.4, 43.8], "shear_modulus_bounds_GPa": [20.3, 23.8], "universal_anisotropy_index": 1.0, "bulk_over_shear_modulus": 1.86, "young_moduli_along_x_y_z_GPa": [66.8, 32.2, 55.1], "linear_compressibilities_along_x_y_z_per_TPa": [6.4, 16.6, 3.05], "longitudinal_sound_speed_km_per_s": 4.0, "transverse_sound_speed_km_per_s": 2.24, "mean_sound_speed_km_per_s": 2.49, "debye_temperature_K": 324, "minimum_lattice_thermal_conductivity_W_per_m_K": 0.9}, "ground_state": {"method": "r²SCAN", "program": "dft", "energy_above_hull_meV_per_atom": 0, "magnetic_order": "none"}, "run_times": {"this_property": ["r²SCAN relaxation in a fixed cell for the elastic constants, 9 runs (12 atoms, 135 k-points): from 11 s (4 steps) to 46 s (5 steps) on 4 vCPUs, summing to 3.9 min."]}}